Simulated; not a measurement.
{"formula": "PaO2", "space_group": "Fm-3m", "property": "Bader charges", "method": {"name": "r²SCAN, with Bader's analysis of the density", "program": "our DFT code", "known_error": "In our tests on over 100 crystals, our DFT code's and VASP's mean charges of an element differed by 0.01 e in the median, and by about 0.3 e at most, in perchlorates, where our DFT code's match a calculation with all the electrons."}, "notes": ["A Bader charge is not an oxidation state: in a salt it's usually smaller, and in an alloy it also counts how the atoms share the space.", "Our own script averages the atoms' charges, and gives any maximum of the density on a bond between two like atoms of a non-metal or metalloid to those atoms.", "Electrons between the atoms, as in an electride, count as an atom's unless the density has a maximum there.", "The values leave out spin–orbit coupling.", "The remaining notes are on the crystal's structure and ground state.", "Few compounds of Pa have been made, so a missing competing phase is likelier than usual."], "caution": "The crystal's structure or ground state is in some doubt; see the notes after the results.", "values": {"mean_charges_e": {"Pa": 2.7, "O": -1.35}, "mean_basin_volumes_Å3": {"Pa": 16.2, "O": 12.0}}, "structure": {"cell": {"a": 5.437}, "sites": [["Pa", "4a", 0, 0, 0], ["O", "8c", 0.25, 0.25, 0.25]], "relaxed_in": "r²SCAN", "starting_structure": "a measured one from the Crystallography Open Database"}, "ground_state": {"method": "r²SCAN", "program": "our DFT code", "energy_above_hull_meV_per_atom": 0, "magnetic_order": "none"}, "notes_on_the_results": {"notes": ["The remaining notes are on the crystal's structure and ground state.", "r²SCAN puts the filled 5f levels of protactinium too high and the empty ones too low, which can close a gap. Such salts are usually insulators, so the real crystal may well have a gap.", "Spin–orbit coupling takes the ground state's density of states at the Fermi level from 0.65 to 0.87 per eV per atom. So large a change may come from a sharp peak, and is then unreliable."]}, "run_times": {"this_property": ["Our DFT code, r²SCAN single point with Bader charges (3 atoms, 17×17×17 k-mesh): 5 s on 4 vCPUs (AMD EPYC)."]}}